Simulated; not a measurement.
{"formula": "GaRuF6", "space_group": "R-3", "property": "lattice thermal conductivity", "of": {"temperature_K": 300}, "method": {"name": "the phonons' Boltzmann equation with three-phonon, four-phonon and isotope scattering but none by spins, and wave-like tunnelling between branches, on forces from r²SCAN", "program": "The DFT code, phono3py 4.13 and FourPhonon 1.3, with our own scripts for the force constants", "known_error": "In our test of r²SCAN near 300 K on 44 crystals that are bonded in three dimensions, it lay typically 13% above single crystals' measured values and 50% above polycrystals', and one in ten was off by a factor of 2. None of those was a metal or a magnet, or held hydrogen."}, "notes": ["The conductivity is a mean over directions, for the perfect lattice as it is at 0 K, whether or not that survives to this temperature.", "The force constants were fitted to the forces in 170 randomly displaced supercells, with Born charges found by perturbation theory with PBEsol+U, on the crystal as relaxed in that, with a U of 3.5 eV on Ru.", "The forces are those of the ferromagnetic state that was calculated, at 0 K. Heat that the spins carry is left out, and so is their scattering of phonons. That scattering would lower the lattice's part, above all where the spins are disordered. In our test at 300 K, MnF₂, MnO and MnTe, and NiO and Fe₂O₃ with a U, came out at 0.7 to 1.4 times their measured conductivities, but Cr₂O₃ at 3.4 times.", "The strongest bonds set the cubic forces' share, which says little of a loosely held atom.", "The carriers' medians are weighted by the heat that each mode carries, and that of the free path needn't be the product of the other two. These medians follow whichever modes still carry the heat, so more scattering can raise them.", "Branches are counted from the lowest at each wavevector.", "The phonons' mesh has 1,089 wavevectors, and a listed mode's share of the heat is that of all its equivalent wavevectors together. The modes nearest Γ also stand for the longer waves that the mesh misses, so their shares, and those of the lowest frequencies, depend on the mesh.", "Tunnelling between branches is in the conductivity, and is left out of the shares of the heat and of the medians.", "The crystal is taken as perfectly ordered, and any mixing of its elements on one kind of site, as in a solid solution, would usually lower the conductivity, and greatly if their masses differ widely.", "The heat capacity and the diffusivity too are the vibrations' alone.", "Wavevectors q are in the reciprocal axes of the conventional cell.", "The remaining notes are on the crystal's structure and ground state.", "r²SCAN can choose the wrong magnetic order, or give one to a crystal that really has none."], "caution": "The crystal's structure or ground state is in some doubt; see the notes after the results.", "structure": {"cell": {"a": 4.955, "c": 13.423}, "sites": [["Ga", "3a", 0, 0, 0], ["Ru", "3b", 0, 0, 0.5], ["F", "18f", 0.0107, 0.3638, 0.7474]], "relaxed_in": "r²SCAN", "starting_structure": "a calculated one from the Alexandria database"}, "values": {"conductivity_W_per_m_K": 13, "conductivity_by_axis_W_per_m_K": {"a": 12, "b": 12, "c": 16}, "isotopically_pure_conductivity_W_per_m_K": 13, "conductivity_in_100_nm_grains_W_per_m_K": 8.9, "conductivity_by_axis_within_one_100_nm_grain_W_per_m_K": {"a": 7.8, "b": 7.8, "c": 11}, "frequency_below_which_heat_is_carried_in_100_nm_grains_cm-1": {"50%": 89, "90%": 208}, "percent_of_heat_by_the_lowest_three_branches_in_100_nm_grains": 80, "lattice_thermal_diffusivity_mm2_per_s": 4.6, "isochoric_heat_capacity_MJ_per_m3_K": 2.85, "heat_carriers": {"median_free_path_nm": 33, "median_speed_km_per_s": 3.6, "median_lifetime_ps": 9.1, "percent_of_heat_capacity_that_carries_half_the_heat": 2.0}, "frequency_below_which_heat_is_carried_cm-1": {"50%": 72, "90%": 176}, "percent_of_heat_by_frequency_cm-1": {"0 to 50": 33, "50 to 100": 39, "100 to 150": 16, "150 to 200": 5, "200 to 250": 2, "250 to 300": 0, "over 300": 5}, "percent_of_heat_by_branch": {"1": 34, "2": 34, "3": 19, "4": 1, "5": 1, "6": 2, "7 to 24": 9}, "modes_that_carry_the_most_heat": [{"branch": 2, "at": "q = (1/11, 0, 0)", "equivalent_wavevectors": 6, "frequency_cm-1": 23, "speed_km_per_s": 5.0, "lifetime_ps": 74, "percent_of_heat": 5.7}, {"branch": 1, "at": "q = (1/11, 0, 0)", "equivalent_wavevectors": 6, "frequency_cm-1": 19, "speed_km_per_s": 4.4, "lifetime_ps": 66, "percent_of_heat": 3.9}, {"branch": 3, "at": "q = (1/11, 0, 0)", "equivalent_wavevectors": 6, "frequency_cm-1": 34, "speed_km_per_s": 5.6, "lifetime_ps": 30, "percent_of_heat": 2.9}, {"branch": 2, "at": "q = (0, 1/11, 1/3)", "equivalent_wavevectors": 6, "frequency_cm-1": 29, "speed_km_per_s": 3.9, "lifetime_ps": 57, "percent_of_heat": 2.7}, {"branch": 1, "at": "q = (0, 1/11, 1/3)", "equivalent_wavevectors": 6, "frequency_cm-1": 26, "speed_km_per_s": 2.9, "lifetime_ps": 46, "percent_of_heat": 1.2}, {"branch": 1, "at": "q = (1/11, 0, 1/3)", "equivalent_wavevectors": 6, "frequency_cm-1": 24, "speed_km_per_s": 2.3, "lifetime_ps": 70, "percent_of_heat": 1.1}, {"branch": 1, "at": "q = (2/11, −1/11, 1/3)", "equivalent_wavevectors": 6, "frequency_cm-1": 38, "speed_km_per_s": 3.6, "lifetime_ps": 36, "percent_of_heat": 1.1}, {"branch": 2, "at": "q = (2/11, −1/11, 1/3)", "equivalent_wavevectors": 6, "frequency_cm-1": 46, "speed_km_per_s": 4.7, "lifetime_ps": 21, "percent_of_heat": 1.1}], "heat_capacity_weighted_anharmonic_linewidth_percent_of_frequency": 2.4, "cubic_forces_at_classical_thermal_displacements_percent_of_harmonic": 18, "four_phonon_percent_of_heat_carrying_phonons_scattering": 7, "tunnelling_percent_of_conductivity": 3}, "ground_state": {"method": "r²SCAN", "program": "dft", "energy_above_hull_meV_per_atom": 30, "magnetic_order": "ferromagnetic", "kind_of_order_is_decided_in_this_method": false}, "notes_on_the_results": {"notes": ["The conductivity would be 8% higher without four-phonon scattering, and 1% lower in the relaxation-time approximation.", "Our own correction for the longest sound waves, which phono3py's mesh samples poorly, gives 9% of the conductivity.", "The grains' walls are taken to scatter every phonon. The conductivity in grains includes 0.44 W/(m K) of tunnelling, which was calculated again with the walls' scattering added to the modes' widths. The values by axis within one grain include tunnelling.", "Tunnelling isn't calculated again for the mean values without four-phonon scattering and with one isotope of each element, but is held at 0.44 W/(m K).", "By the fitted force constants, the lowest optical mode at Γ is 155 cm⁻¹, with 100% of its kinetic energy on F; and the lowest mode of the waves that double the cell, at q = (0, 1/2, 1), is 80 cm⁻¹, with 41% of its kinetic energy on Ru, 31% on F and 28% on Ga. A mode can be low because its atoms are heavy, so these shares needn't show which atom is held most loosely.", "A separate calculation of its harmonic spectrum, by frozen waves, found no imaginary mode at its own wavevectors.", "The remaining notes are on the crystal's structure and ground state.", "The magnetic order is undecided, since the lowest states are too close to rank with confidence.", "Without a U, the gap in r²SCAN of a compound with moments on an open d shell can be several times too narrow.", "The ground state leaves out spin–orbit coupling, which is strong on Ru, and can change or remove the moments, and with them the order and any gap."]}, "run_times": {"this_property": ["Drawing of randomly displaced supercells: 2 s on 4 vCPUs (Intel Xeon).", "r²SCAN single point, 158 runs (spin-polarised): from 10 s (24 atoms, 24 k-points) to 3.0 min (40 atoms, 50 k-points) on 16 vCPUs, summing to 95 min.", "r²SCAN single point, 16 runs (24 atoms, 18 k-points, spin-polarised): 32 to 83 s each on 4 vCPUs, summing to 14 min.", "PBEsol+U single point, 5 runs (8 atoms, spin-polarised): from 3 s (4×4×4 k-mesh, light settings) to 8 s (432 k-points) on 4 vCPUs (AMD EPYC), summing to 23 s.", "PBEsol+U search for the lowest filling of the orbitals, 2 runs (8 atoms, 3×3×3 k-mesh, spin-polarised, light settings): 2 to 9 s each on 4 vCPUs (AMD EPYC).", "PBEsol+U relaxation (8 atoms, 100 k-points, spin-polarised, 6 steps): 7 s on 4 vCPUs (AMD EPYC).", "PBEsol+U single point with band energies, 2 runs (8 atoms, 432 k-points, spin-polarised): 13 s (bands at 113 k-points) and 19 s (bands at 64 k-points) on 4 vCPUs.", "PBEsol+U DFPT permittivity and Born charges with their ground state (8 atoms, 196 k-points, further k-points of its own for the field's response, spin-polarised): 36 s on 16 vCPUs (Intel Xeon).", "phono3py and FourPhonon, phonon Boltzmann transport with three-phonon scattering and randomly sampled four-phonon processes, after a fit of force constants to given forces (8 atoms, 1,089 three-phonon q-points): 3.1 min on 16 vCPUs (AMD EPYC).", "Together these used 27 vCPU-hours."]}}